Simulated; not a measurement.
{"formula": "C5H4N2O5Pb", "space_group": "P2_1/c", "property": "band gap", "method": {"name": "HSE06, without phonons or spin–orbit coupling, but for the values that name the coupling", "program": "dft", "known_error": "In our tests on crystals other than halides to which it gave 4 to 6 eV, HSE06 missed 14 measured band gaps by 0.4 eV on average, nearly always too narrow, and 28 edges of absorption by as much, either way."}, "notes": ["The change that spin–orbit coupling makes to the gap is from HSE06 made self-consistent with it.", "Coordinates of k are in the reciprocal axes of the conventional cell."], "values": {"band_gap_eV": 4.56, "gap_type": "direct", "valence_top_at": "Γ", "conduction_bottom_at": "Γ", "least_direct_gap_eV": 4.56, "band_gap_with_spin_orbit_eV": 4.52, "least_direct_gap_with_spin_orbit_eV": 4.52}, "structure": {"cell": {"a": 6.974, "b": 15.581, "c": 6.724, "beta": 100.23}, "sites": [["Pb", "4e", 0.231, 0.0763, 0.4822], ["C", "4e", 0.2472, 0.2179, 0.1118], ["C", "4e", 0.3291, 0.6158, 0.1889], ["C", "4e", 0.3416, 0.6529, 0.6977], ["C", "4e", 0.3909, 0.7074, 0.2078], ["C", "4e", 0.4383, 0.2503, 0.2135], ["O", "4e", 0.0483, 0.057, 0.7926], ["O", "4e", 0.1316, 0.2278, 0.5138], ["O", "4e", 0.1567, 0.6019, 0.2107], ["O", "4e", 0.2097, 0.1394, 0.1232], ["O", "4e", 0.4466, 0.5588, 0.1512], ["N", "4e", 0.2545, 0.7294, 0.6557], ["N", "4e", 0.473, 0.163, 0.7205], ["H", "4e", 0.1028, 0.0885, 0.9178], ["H", "4e", 0.0998, -0.0016, 0.8082], ["H", "4e", 0.1094, 0.7405, 0.5934], ["H", "4e", 0.265, 0.5928, 0.6692]], "relaxed_in": "r²SCAN+rVV10", "starting_structure": "a measured one from the Crystallography Open Database"}, "ground_state": {"method": "r²SCAN+rVV10", "program": "dft", "energy_above_hull_meV_per_atom": 121, "band_gap_eV": 3.57, "band_gap_with_spin_orbit_eV": 3.54, "magnetic_order": "none"}, "notes_on_the_results": {"notes": ["The valence bands are as high at the zone-boundary point k = (0, 0.5, 0), to within 0.01 eV."]}, "run_times": {"this_property": ["HSE06 single point with band energies (68 atoms, 10 k-points, bands at 7 k-points): 70 s on 32 vCPUs (Intel Xeon).", "HSE06 single point with band energies (68 atoms, 6 k-points, bands at 2 k-points): 18 s on 16 vCPUs (AMD EPYC).", "HSE06+SOC single point with band energies (68 atoms, 6 k-points, bands at 2 k-points): 4.1 min on 32 vCPUs (Intel Xeon).", "Together these used 2.9 vCPU-hours."]}}